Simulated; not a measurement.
{"formula": "Bi2CdS4", "space_group": "C2/m", "property": "the gap in a hybrid made for molecules, with unscreened exchange at long range", "method": {"name": "a long-range corrected hybrid, starting from the crystal as relaxed in r²SCAN+rVV10", "program": "dft", "settings": {"hybrid": "CAM-B3LYP"}, "run_in": "CAM-B3LYP", "as_run": ["The DFT code calculated the crystal as relaxed in r²SCAN+rVV10, with no atom moved, in CAM-B3LYP, which has 19% exact exchange at short range and 65% at long range, with parameters fitted to molecules."], "in_general": "CAM-B3LYP (Yanai et al., 2004) and LC-ωPBE (Vydrov and Scuseria, 2006) lack a crystal's screening. Spin–orbit coupling and zero-point motion are left out. Allowing for those, in our tests CAM-B3LYP's gaps were 1 to 3 eV too wide in semiconductors and main-group oxides, and LC-ωPBE's 4 to 5, reaching 5 and 7 with partly filled d shells. CAM-B3LYP was within about 1 eV in alkali halides and alkaline-earth fluorides. The DFT code gives the levels and the moments. Our own scripts find the band edges, taking levels between the k-mesh's points from a like hybrid of shorter range.", "caveats": ["Spin–orbit coupling, which is left out, may narrow this gap. In our tests on 266 insulators with bismuth, pooled over methods from PBE and r²SCAN to hybrids and G₀W₀, it took 0.45 eV off the gap in the median, and up to 1.7."]}, "notes": ["The DFT code calculated the crystal as relaxed in r²SCAN+rVV10, with no atom moved, in CAM-B3LYP, which has 19% exact exchange at short range and 65% at long range, with parameters fitted to molecules."], "structure": {"cell": {"a": 13.032, "b": 3.976, "c": 14.695, "beta": 116.31}, "sites": [["Bi", "4i", 0.2157, 0, 0.3683], ["Bi", "4i", 0.3485, 0, 0.1414], ["Cd", "2a", 0, 0, 0], ["Cd", "2c", 0, 0, 0.5], ["S", "4i", 0.0054, 0, 0.1762], ["S", "4i", 0.1761, 0, 0.6828], ["S", "4i", 0.3348, 0, 0.9573], ["S", "4i", 0.3933, 0, 0.5565]], "relaxed_in": "r²SCAN+rVV10", "starting_structure": "a calculated one from the Open Quantum Materials Database"}, "values": {"band_gap_by_CAM-B3LYP_in_eV": 4.41}, "notes_on_the_results": {"notes": ["Band gap (CAM-B3LYP): 4.41 eV, indirect, from a point near k = (0.01, 0.19, 0.01) to a point near k = (0.67, 0, 0). The least direct gap is 4.57 eV, at a point near k = (0.67, 0, 0). Spin–orbit coupling, which is left out, may narrow this gap. In our tests on 266 insulators with bismuth, pooled over methods from PBE and r²SCAN to hybrids and G₀W₀, it took 0.45 eV off the gap in the median, and up to 1.7. r²SCAN+rVV10's own gap is 1.62 eV, and its least direct gap is 1.78 eV. Here k is in the reciprocal axes of the conventional cell."]}, "run_times": {"this_calculation": ["CAM-B3LYP single point (14 atoms, 36 k-points): 84 s on 16 vCPUs (Intel Xeon).", "The DFT code, double-range-separated hybrid single point with band energies (14 atoms, 36 k-points, bands at 12 k-points): 6.7 min on 16 vCPUs (Intel Xeon).", "Together these used 2.2 vCPU-hours."]}}